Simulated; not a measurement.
{"material": "amorphous Ti₀.₈Ca₀.₂O₁.₈ on GaN", "family": "amorphous insulators on GaN and silicon carbide", "design": {"channel": "GaN", "host": "Ti", "guest": "Ca", "share": 0.2, "nitrogen": 0}, "what": "one cell of amorphous Ti₀.₈Ca₀.₂O₁.₈", "formula": "Ca8Ti32O72", "method": "Quenched from the melt with the learned potential PET-MAD, which also gave the vibrations, and relaxed with its cell in r²SCAN (our DFT code). The gap with vibrations is from one snapshot, so its difference from the gap at rest is noisy. A gap is at Γ. It passes over one filled level for every 20 anions, and up to as many empty ones that are spread over fewer than ten atoms. The number of empty levels that are passed over is 0 in r²SCAN, 0 in HSE06, and in dielectric-dependent PBE0 0 at rest and 1 in the snapshot. So those four gaps may not all end on the same level. With no empty level passed over in each, and the same filled ones, the gaps would be 3.37, 4.57, 5.21 and 4.89 eV. Our DFT code is version 0.2.0, and VASP is version 6.6.1, in our patched build r10. PET-MAD gives forces in two ways, as the gradient of its energy and by a quicker direct prediction, which needn't agree with it. This cell was quenched with the gradient, and the glasses in the method's own check against measurements with the direct forces. The optical permittivity is from r²SCAN in VASP.", "check_against_measurements": {"summary": "Barriers for holes were compared with 18 photoemission values from three groups, mostly of simple oxides on GaN. A change of insulator within one group's values was 0.63 eV off, against 1.03 eV for predicting no change, but among the metal oxides alone it was hardly better than predicting no change. Barriers for electrons failed the same check (1.6 eV off, no better than no change), and oxynitrides, the interface's own dipole and the other properties are unchecked.", "properties": {"barrier for holes": {"bar": "missed, with an error in a change of 0.63 eV, where 0.5 was allowed and predicting no change gives 1.03", "least_change_taken_as_resolved": "0.65 eV"}}, "failed": {"barrier for electrons": "an error in a change of 1.63 eV, against a bar of 0.50 and 1.60 for predicting no change"}}, "known_limit": "Against 12 measured cases on GaN and SiC, ten of this method's conduction edges were within about 0.8 eV, as often high as low. MgO's was about 3 eV too low, and that of an oxide of Al and Ti 1.5 eV too high. So a change in the barrier for electrons between insulators was no better than predicting none.", "caveats": ["By our own rule, a cell is partly crystallised if its cations' strongest Bragg peak is over half a perfect crystal's. Glassy ones have 0.15 to 0.4 of it, and some lie between.", "The hybrid's gaps of these glasses can miss those of real films by about 2 eV either way. Silica's is 9.9 eV against a measured 8.9 (Afanas'ev and Stesmans, 2000), and MgO's barriers on GaN are 2.3 eV for holes and 0.1 for electrons, against a measured 1.2 and 2.8 (Supardan and colleagues, 2019)."], "quench_ps": 14.4, "partly_crystallised": false, "density_g_cm3": 3.314, "optical_permittivity_zz": 4.224, "gap_ev": {"r2scan": 3.371, "hse06": 4.569, "dielectric_dependent_pbe0": 5.21, "dielectric_dependent_pbe0_with_vibrations": 4.949}, "cations": {"Ca": {"anions_around": 6.25, "median_bond_angstrom": 2.416}, "Ti": {"anions_around": 5.219, "median_bond_angstrom": 1.891}}, "largest_force_left_ev_angstrom": 0.028, "structure_from_learned_potential": {"lattice_angstrom": [[11.466, 0.0, 0.0], [0.0, 11.466, 0.0], [0.0, 0.0, 11.466]], "sites_fractional": [["O", 0.5664, 0.0544, 0.1965], ["O", 0.2889, 0.1788, 0.6355], ["O", 0.5049, 0.984, 0.9701], ["O", 0.3928, 0.8029, 0.8889], ["Ti", 0.3956, 0.2956, 0.6224], ["Ti", 0.0101, 0.2621, 0.376], ["Ca", 0.7806, 0.8965, 0.1105], ["Ti", 0.1287, 0.1422, 0.5722], ["O", 0.6405, 0.0651, 0.7638], ["O", 0.233, 0.9742, 0.6116], ["O", 0.3165, 0.415, 0.678], ["Ti", 0.4962, 0.1238, 0.8636], ["O", 0.804, 0.1109, 0.1012], ["O", 0.0073, 0.0327, 0.5808], ["O", 0.1544, 0.567, 0.6176], ["Ti", 0.2384, 0.758, 0.1867], ["Ca", 0.0715, 0.4716, 0.2106], ["O", 0.1801, 0.8991, 0.2592], ["O", 0.3211, 0.0288, 0.1283], ["Ti", 0.6224, 0.4303, 0.2301], ["O", 0.0445, 0.2706, 0.5478], ["Ti", 0.3041, 0.3751, 0.3369], ["O", 0.5803, 0.8235, 0.0902], ["Ti", 0.5402, 0.704, 0.636], ["O", 0.5985, 0.5669, 0.7036], ["O", 0.8667, 0.915, 0.4194], ["Ti", 0.2406, 0.0795, 0.2822], ["O", 0.8795, 0.5579, 0.221], ["O", 0.9553, 0.8657, 0.1918], ["O", 0.1432, 0.1287, 0.4096], ["O", 0.2979, 0.5253, 0.4018], ["O", 0.4541, 0.4192, 0.0257], ["O", 0.8943, 0.0008, 0.7851], ["Ti", 0.5513, 0.7474, 0.2236], ["O", 0.553, 0.1075, 0.5529], ["O", 0.1497, 0.965, 0.8388], ["O", 0.7183, 0.8768, 0.9129], ["O", 0.5833, 0.3349, 0.5608], ["O", 0.7122, 0.3513, 0.7374], ["Ti", 0.841, 0.5326, 0.3831], ["Ti", 0.6528, 0.2123, 0.6634], ["Ti", 0.2652, 0.6205, 0.5217], ["O", 0.6776, 0.806, 0.3056], ["Ti", 0.9849, 0.1802, 0.1024], ["O", 0.141, 0.665, 0.2541], ["O", 0.5897, 0.827, 0.7419], ["O", 0.3767, 0.3012, 0.4622], ["O", 0.0016, 0.0099, 0.0022], ["Ti", 0.7621, 0.6911, 0.8884], ["O", 0.4658, 0.4061, 0.2638], ["Ti", 0.4015, 0.5057, 0.1364], ["Ti", 0.8675, 0.05, 0.5162], ["Ti", 0.5489, 0.8257, 0.9101], ["O", 0.8971, 0.15, 0.3993], ["O", 0.4076, 0.8215, 0.2305], ["O", 0.6395, 0.7086, 0.5192], ["O", 0.3363, 0.1418, 0.8902], ["Ti", 0.4572, 0.9608, 0.1235], ["Ca", 0.5975, 0.4568, 0.8946], ["O", 0.3233, 0.2104, 0.2548], ["Ti", 0.2164, 0.4963, 0.7805], ["Ti", 0.7566, 0.8028, 0.4468], ["O", 0.3956, 0.6515, 0.604], ["Ca", 0.0325, 0.8027, 0.3687], ["O", 0.2272, 0.7721, 0.4666], ["O", 0.1119, 0.2664, 0.0576], ["O", 0.2667, 0.4331, 0.174], ["Ti", 0.768, 0.9115, 0.7594], ["O", 0.3479, 0.0145, 0.3871], ["O", 0.848, 0.7678, 0.7689], ["O", 0.9591, 0.2197, 0.9206], ["Ti", 0.3149, 0.9046, 0.5004], ["Ti", 0.5463, 0.9797, 0.6421], ["O", 0.0856, 0.0882, 0.1941], ["O", 0.1512, 0.3427, 0.3427], ["Ca", 0.04, 0.8002, 0.8729], ["O", 0.809, 0.5006, 0.5547], ["O", 0.8406, 0.7045, 0.0275], ["O", 0.5446, 0.5946, 0.1931], ["Ti", 0.3, 0.68, 0.9248], ["Ca", 0.9933, 0.4501, 0.6023], ["Ti", 0.6603, 0.166, 0.1182], ["Ca", 0.5007, 0.178, 0.3662], ["Ti", 0.2605, 0.0574, 0.7688], ["Ti", 0.0747, 0.9332, 0.1292], ["O", 0.5784, 0.2037, 0.984], ["O", 0.3292, 0.6499, 0.086], ["O", 0.361, 0.5628, 0.8501], ["O", 0.463, 0.8681, 0.5532], ["Ti", 0.8433, 0.5382, 0.0639], ["O", 0.7847, 0.1642, 0.6011], ["O", 0.9523, 0.2818, 0.2182], ["Ti", 0.6764, 0.4525, 0.6217], ["O", 0.6915, 0.4839, 0.3576], ["O", 0.7316, 0.9252, 0.5924], ["O", 0.8695, 0.6891, 0.4271], ["O", 0.1185, 0.1571, 0.754], ["Ca", 0.3076, 0.2671, 0.0488], ["O", 0.1602, 0.8081, 0.051], ["O", 0.7902, 0.5386, 0.8946], ["O", 0.7079, 0.4518, 0.0906], ["O", 0.498, 0.2467, 0.7537], ["Ti", 0.0144, 0.08, 0.851], ["O", 0.9569, 0.4271, 0.3992], ["O", 0.2154, 0.3967, 0.9113], ["Ti", 0.0561, 0.3613, 0.9247], ["O", 0.1619, 0.6517, 0.8487], ["O", 0.4254, 0.0106, 0.7442], ["O", 0.6494, 0.2693, 0.2385], ["O", 0.9825, 0.4667, 0.0246], ["O", 0.0541, 0.4339, 0.7827], ["O", 0.6016, 0.6741, 0.9202]]}, "structure_after_r2scan": {"lattice_angstrom": [[11.314, -0.047, 0.005], [-0.047, 11.522, -0.14], [0.005, -0.14, 11.548]], "sites_fractional": [["O", 0.5657, 0.0551, 0.1948], ["O", 0.2901, 0.1792, 0.6351], ["O", 0.5057, 0.9847, 0.9675], ["O", 0.3939, 0.7997, 0.8899], ["Ti", 0.3985, 0.2956, 0.623], ["Ti", 0.0112, 0.2621, 0.3766], ["Ca", 0.7812, 0.9009, 0.1099], ["Ti", 0.1296, 0.1419, 0.5703], ["O", 0.642, 0.0702, 0.7628], ["O", 0.2343, 0.9758, 0.6077], ["O", 0.3175, 0.4133, 0.6805], ["Ti", 0.4985, 0.1244, 0.8607], ["O", 0.8046, 0.1115, 0.1016], ["O", 0.0091, 0.029, 0.5704], ["O", 0.1509, 0.5663, 0.6225], ["Ti", 0.2356, 0.76, 0.1853], ["Ca", 0.0707, 0.47, 0.2154], ["O", 0.1795, 0.9006, 0.26], ["O", 0.3183, 0.0288, 0.127], ["Ti", 0.6228, 0.4327, 0.228], ["O", 0.0442, 0.2695, 0.547], ["Ti", 0.3075, 0.3758, 0.3404], ["O", 0.5812, 0.8263, 0.087], ["Ti", 0.5377, 0.7046, 0.6356], ["O", 0.5948, 0.5687, 0.7014], ["O", 0.8586, 0.9163, 0.4162], ["Ti", 0.243, 0.0805, 0.2825], ["O", 0.8781, 0.5556, 0.2241], ["O", 0.9538, 0.8684, 0.192], ["O", 0.1428, 0.13, 0.4078], ["O", 0.2926, 0.5249, 0.4069], ["O", 0.4569, 0.4183, 0.0326], ["O", 0.8986, 0.9961, 0.7784], ["Ti", 0.5494, 0.7506, 0.2186], ["O", 0.5544, 0.1081, 0.5541], ["O", 0.1539, 0.9666, 0.8376], ["O", 0.7223, 0.8786, 0.9112], ["O", 0.5836, 0.3324, 0.5617], ["O", 0.7159, 0.3585, 0.7346], ["Ti", 0.8406, 0.5326, 0.3855], ["Ti", 0.6565, 0.2155, 0.6655], ["Ti", 0.2581, 0.6231, 0.5251], ["O", 0.6723, 0.8088, 0.3056], ["Ti", 0.9833, 0.1785, 0.1031], ["O", 0.1379, 0.6671, 0.2517], ["O", 0.5905, 0.8271, 0.7417], ["O", 0.3782, 0.3028, 0.4639], ["O", 0.0003, 0.0031, 0.9998], ["Ti", 0.7663, 0.6876, 0.8922], ["O", 0.4652, 0.4133, 0.2686], ["Ti", 0.3994, 0.5066, 0.1402], ["Ti", 0.867, 0.0521, 0.5113], ["Ti", 0.5518, 0.8278, 0.9086], ["O", 0.8941, 0.1497, 0.3954], ["O", 0.4063, 0.8259, 0.2272], ["O", 0.6328, 0.705, 0.515], ["O", 0.3368, 0.1448, 0.8882], ["Ti", 0.456, 0.9613, 0.1188], ["Ca", 0.5885, 0.4642, 0.8914], ["O", 0.3287, 0.2105, 0.2564], ["Ti", 0.2154, 0.4917, 0.7845], ["Ti", 0.7507, 0.8022, 0.4469], ["O", 0.3882, 0.6556, 0.6105], ["Ca", 0.0289, 0.8073, 0.3667], ["O", 0.2229, 0.7719, 0.4674], ["O", 0.1136, 0.2604, 0.0523], ["O", 0.2655, 0.4311, 0.1772], ["Ti", 0.7719, 0.9023, 0.758], ["O", 0.3496, 0.0163, 0.3869], ["O", 0.8527, 0.7631, 0.7708], ["O", 0.9546, 0.2157, 0.9215], ["Ti", 0.315, 0.905, 0.4967], ["Ti", 0.5521, 0.981, 0.6398], ["O", 0.0855, 0.0891, 0.1933], ["O", 0.1519, 0.3397, 0.3421], ["Ca", 0.0495, 0.8026, 0.8701], ["O", 0.8086, 0.5059, 0.5548], ["O", 0.8386, 0.7034, 0.0337], ["O", 0.5454, 0.5969, 0.1949], ["Ti", 0.3062, 0.6738, 0.9269], ["Ca", 0.9893, 0.4461, 0.607], ["Ti", 0.6582, 0.166, 0.1166], ["Ca", 0.5043, 0.1758, 0.3689], ["Ti", 0.2623, 0.0591, 0.766], ["Ti", 0.074, 0.9345, 0.1285], ["O", 0.5779, 0.2038, 0.9846], ["O", 0.3299, 0.6489, 0.0873], ["O", 0.3691, 0.5564, 0.8538], ["O", 0.463, 0.8702, 0.552], ["Ti", 0.8433, 0.5387, 0.0664], ["O", 0.789, 0.1655, 0.6031], ["O", 0.9539, 0.2816, 0.2178], ["Ti", 0.675, 0.4548, 0.6204], ["O", 0.6903, 0.4806, 0.3599], ["O", 0.7282, 0.922, 0.5934], ["O", 0.8663, 0.6916, 0.4272], ["O", 0.1149, 0.1524, 0.7503], ["Ca", 0.311, 0.2657, 0.0511], ["O", 0.1595, 0.8086, 0.0508], ["O", 0.7922, 0.5373, 0.8953], ["O", 0.7064, 0.4535, 0.088], ["O", 0.5007, 0.2494, 0.7552], ["Ti", 0.0139, 0.0783, 0.852], ["O", 0.957, 0.4271, 0.4013], ["O", 0.2159, 0.398, 0.9157], ["Ti", 0.0557, 0.3573, 0.9273], ["O", 0.1653, 0.6457, 0.8526], ["O", 0.4269, 0.0102, 0.7434], ["O", 0.6452, 0.2721, 0.2345], ["O", 0.983, 0.4638, 0.0277], ["O", 0.0553, 0.4255, 0.784], ["O", 0.6041, 0.6752, 0.9184]]}, "run_times": ["r²SCAN and HSE06 on the channel's crystal in our DFT code (4 atoms): 11 s on 16 vCPUs (Intel Xeon).", "melt and quench of the insulator on the channel with PET-MAD, 10 runs (289 atoms): 631 to 1,719 s each on 16 vCPUs (AMD EPYC, Intel Xeon).", "r²SCAN relaxation of the stack in our DFT code, 10 runs (379 atoms): 411 to 1,084 s each on 16 vCPUs (Intel Xeon).", "melt, quench and vibrations of the glass with PET-MAD, on its energy's gradient, 6 runs (112 atoms): 3,859 to 4,606 s each on 4 vCPUs (AMD EPYC).", "r²SCAN relaxation of the glass in our DFT code, 6 runs (112 atoms): 233 to 570 s each on 16 vCPUs (AMD EPYC, Intel Xeon).", "levels of the glass in our DFT code, once with HSE06 and twice with dielectric-dependent PBE0, 6 runs (112 atoms): 355 to 627 s each on 16 vCPUs (AMD EPYC, Intel Xeon)."]}